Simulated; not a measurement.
{"formula": "Li2CaMg2Si2", "space_group": "R-3m", "property": "effective masses", "method": {"name": "r²SCAN without spin–orbit coupling or phonons, as the bare bands' conductivity masses, averaged over each edge's carriers at 300 K", "program": "The DFT code and BoltzTraP2 26.3.1", "known_error": "Our tests don't cover masses that fail their checks, or that are from a gap under 0.1 eV."}, "notes": ["Carrier masses, by BoltzTraP2 on the DFT code's bands in r²SCAN without spin–orbit coupling, whose gap is 0.05 eV. They are averaged over the carriers in all of a band edge's valleys at 300 K, with one relaxation time. Below, k is in the reciprocal axes of the conventional cell. The figures in these notes are only a guide, and aren't given as values."], "caution": "Some of these results are doubtful; see the notes after them.", "structure": {"cell": {"a": 4.471, "c": 23.99}, "sites": [["Li", "6c", 0, 0, 0.4155], ["Ca", "3a", 0, 0, 0], ["Mg", "6c", 0, 0, 0.1333], ["Si", "6c", 0, 0, 0.249]], "relaxed_in": "r²SCAN", "starting_structure": "a calculated one, made by putting other elements into a structure from the Materials Project or the Crystallography Open Database and relaxing it with the learned potential PET-OMat"}, "values": {"electron_mass_mₑ": null, "hole_mass_mₑ": null}, "ground_state": {"method": "r²SCAN", "program": "dft", "energy_above_hull_meV_per_atom": 15, "magnetic_order": "none"}, "notes_on_the_results": {"notes": ["Electrons, whose edge lies at the zone-boundary point k = (0, 0.5, 1): 0.44 mₑ in the ab plane and 0.20 along c, with a harmonic mean of 0.31. Their density-of-states mass, with all bands and valleys, is 1.11 mₑ. At the edge's own wavevector, the next band lies 0.68 eV higher. Among the states within 0.1 eV of the edge, that vertical distance falls to about 0.59 eV.", "Holes, whose edge lies at Γ: 0.24 mₑ in the ab plane and 1.04 along c, with a harmonic mean of 0.32. Their density-of-states mass, with all bands and valleys, is 0.76 mₑ. Two bands meet at the edge, to within 5 meV.", "With a gap under 0.1 eV the masses are unsure, since a slight error in the levels could close it, or change a light mass greatly.", "The remaining notes are on the crystal's structure and ground state.", "In r²SCAN, a gap as narrow as this crystal's is often half the real one, or less."]}, "run_times": {"this_property": ["r²SCAN single point with band energies, 2 runs (7 atoms, 392 k-points): 19 s (bands at 50 k-points) and 20 s (bands at 172 k-points) on 4 vCPUs (Intel Xeon).", "r²SCAN single point with band energies, 4 runs (7 atoms, 392 k-points): from 4 s to 11 s (both of those: bands at 320 k-points) on 16 vCPUs, summing to 29 s.", "BoltzTraP2, band interpolation and Boltzmann transport (7 atoms, 4 bands, 693 irreducible k-points): 25 s on 4 vCPUs (AMD EPYC).", "Together these used 12 vCPU-minutes."]}}